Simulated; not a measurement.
{"reaction": "In(guan)3 → In(guan)2 + guan", "what": "Loss of guan from tris(N,N'-diisopropyl-2-dimethylamidoguanidinato)indium as a radical, in the gas", "ligands": {"guan": "N,N'-diisopropyl-2-dimethylamidoguanidinato"}, "about": "Each species is calculated as one uncharged molecule in vacuum, in its lowest form found, whatever its form in a real solid, liquid or vapour. Molecules are chosen to fill series, and some have never been made.", "series": ["Loss of guan from M(guan)3 as a radical, in the gas", "Loss of X from InX3 as a radical, in the gas"], "method": {"program": "The DFT code, in Gaussian basis sets, with all electrons and scalar relativity (X2C).", "structures": "Shapes, conformers and spins were searched with the learned potential OrbMol-v2. The lowest few of each spin were then relaxed in PBE0-D3(BJ), which also gave the harmonic vibrations. That used x2c-TZVPPall on C and H, and the energies' basis on other atoms.", "energies": "Single points on those structures, each with a search for lower electronic states, in x2c-TZVPPall (quadruple zeta from K on) with added diffuse functions, and with no counterpoise correction. Open shells are unrestricted, and so is a singlet where that lowers it. Each species has the spin that is lowest in ωB97M-V, which is the main method. ωB97M(2) is a double hybrid.", "thermal_terms": "An ideal gas at 1 bar, of rigid rotors with PBE0-D3(BJ)'s unscaled harmonic vibrations. The entropy of modes under about 100 cm⁻¹ is damped by Grimme's formula. Only one conformer counts, so entropies and free energies of floppy molecules are rough. All the methods share these terms, and the spin–orbit shift.", "charges_and_bond_orders": "Intrinsic charges and spin populations come from the DFT code's own form of intrinsic atomic orbitals, and bond orders are Wiberg–Mayer indices in similar orbitals.", "spin_orbit_coupling": "Its shift is that of self-consistent two-component PBE0, in a triple-zeta basis with spin–orbit core potentials on heavy atoms. A light degenerate radical has its first-order lowering instead, and a free F, Cl or Br atom has its hydride's shift plus that lowering (an atom's from the DFT code's built-in PBE atom)."}, "check_against_measurements": "This reaction counts as unchecked, as the check had too few cases like it. On 36 measured main-group bond enthalpies (nearly all to H, halogens or alkyls, and none of them to Ga or In), ωB97M-V is off by a mean of 10 kJ/mol (3.1%), and passes the marks that were set beforehand.", "check_of_the_search": "Of 139 random reactions that were searched again, with 2.5 times the effort and other random starts, 0 of 263 species and 2 of 32 saddles came out over 4 kJ/mol lower. The largest fall in a barrier was 41 kJ/mol (13%). The reaction enthalpies moved by a mean of 0.1 kJ/mol (0.04%). That leaves out 1 whose repeat hadn't ended.", "products_less_reactants": {"enthalpy_at_298_K_kJ_per_mol": {"ωB97M-V": 345.7, "PBE0-D3(BJ)": 319.4, "r²SCAN-D4": 299.5, "ωB97M(2)": 339.8}, "agreement": "The 4 values agree on its sign. They span 46 kJ/mol, or 13% of ωB97M-V's.", "its_parts_kJ_per_mol": {"ωB97M-V electronic energy": 357.8, "spin–orbit shift": -0.1, "PBE0-D3(BJ) zero-point energy": -12.2, "heating to 298 K": 0.2}, "PBE0-D3(BJ)_entropy_at_298_K_J_per_mol_K": 259, "ωB97M-V_Gibbs_energy_at_1_bar_kJ_per_mol": {"298 K": 269, "500 K": 215, "700 K": 163}, "D3(BJ)_dispersion's_part_of_PBE0's_value_kJ_per_mol": 72.0}, "the_broken_bond_in_PBE0-D3(BJ)": {"ligand": "guan", "binds": "by 2 of its 2 possible donor atoms", "distances_Å": {"In–N": [2.263, 2.263]}, "sum_of_those_bonds'_orders": 0.85, "ligand's_intrinsic_charge_e": -0.34, "ligand's_Bader_charge_e": -0.6, "electronic_energy_to_part_the_unrelaxed_fragments_kJ_per_mol": 397, "their_relaxation_afterwards_kJ_per_mol": {"the rest": -11, "the ligand": -56}}, "ceilings_on_the_rate": {"method": "A rough ceiling, as no path was searched: the equilibrium constant, times the rate at which the two products would rejoin if every collision of hard spheres 5 Å across did so, and at most kT/h. A barrier to rejoining, a change of spin or the need to line up makes the real rate lower, perhaps by powers of ten. It's the forward rate alone, in the high-pressure limit, so a small molecule at a reactor's pressure can be far slower, and a surface far faster. The rates aren't checked against measurements, and an error of 10 kJ/mol changes one 8-fold at 300 °C. The methods share their entropies, whose error can be tenfold too, and isn't in the spread.", "200 °C": {"log10_of_the_rate_per_s": {"ωB97M-V": -15.0, "PBE0-D3(BJ)": -12.1, "r²SCAN-D4": -9.9, "ωB97M(2)": -14.4}, "spread_across_methods_in_powers_of_ten": 5.1, "in_ωB97M-V": {"set_by": "the products' parting", "ΔH_kJ_per_mol": 344, "log10_of_the_prefactor_of_exp(−ΔH/RT)_per_s": 22.9}}, "300 °C": {"log10_of_the_rate_per_s": {"ωB97M-V": -8.4, "PBE0-D3(BJ)": -6.0, "r²SCAN-D4": -4.2, "ωB97M(2)": -7.9}, "spread_across_methods_in_powers_of_ten": 4.2, "in_ωB97M-V": {"set_by": "the products' parting", "ΔH_kJ_per_mol": 342, "log10_of_the_prefactor_of_exp(−ΔH/RT)_per_s": 22.8}}, "400 °C": {"log10_of_the_rate_per_s": {"ωB97M-V": -3.8, "PBE0-D3(BJ)": -1.7, "r²SCAN-D4": -0.2, "ωB97M(2)": -3.3}, "spread_across_methods_in_powers_of_ten": 3.6, "in_ωB97M-V": {"set_by": "the products' parting", "ΔH_kJ_per_mol": 341, "log10_of_the_prefactor_of_exp(−ΔH/RT)_per_s": 22.7}}}, "species": [{"species": "In(guan)3", "name": "tris(N,N'-diisopropyl-2-dimethylamidoguanidinato)indium", "formula": "C27H60InN9", "spin": "singlet", "starts_relaxed": {"by the learned potential": 76, "by DFT, until clearly higher": 2}, "in_PBE0-D3(BJ)": {"bonds_to_the_centre": [{"ligand": "guan", "count": 3, "binds": "by 2 of its 2 possible donor atoms", "distances_Å": {"In–N": [2.263, 2.263]}, "sum_of_those_bonds'_orders": 0.85, "ligand's_intrinsic_charge_e": -0.34}], "angles_degrees": {"N–In–N": [59, 100, 108, 147]}, "centre's_charge_e": {"intrinsic": 1.02, "Bader": 1.81}, "dipole_moment_D": 0.0, "highest_filled_level_eV": -5.54, "orbital_gap_eV": 5.28, "zero_point_energy_kJ_per_mol": 2285.2, "entropy_at_298_K_J_per_mol_K": 1087, "strongest_harmonic_infrared_bands_[cm⁻¹,km/mol]": [[1538, 306], [1571, 2159], [2996, 596], [3049, 512], [3124, 350]], "atoms_Å": "In 0.000 0.000 0.000; C 2.516 -3.164 1.049; C 1.558 -2.414 1.962; C 2.297 -1.317 2.717; N 0.456 -1.865 1.198; C -0.815 -2.037 1.545; N -1.235 -3.087 2.341; C -2.161 -2.897 3.422; C -0.771 -4.430 2.135; N -1.650 -1.122 1.067; C -3.069 -1.366 0.902; C -3.878 -0.240 1.528; C -3.430 -1.520 -0.569; H 3.337 -3.605 1.620; H 2.009 -3.961 0.504; H 2.945 -2.479 0.316; H 1.172 -3.115 2.708; H 3.174 -1.722 3.228; H 1.649 -0.858 3.463; H 2.620 -0.540 2.022; H -3.096 -3.454 3.277; H -2.400 -1.841 3.524; H -1.715 -3.237 4.365; H -0.214 -4.819 2.997; H -0.125 -4.468 1.261; H -1.621 -5.100 1.958; H -3.339 -2.302 1.400; H -3.641 -0.117 2.586; H -3.656 0.702 1.024; H -4.950 -0.428 1.434; H -3.092 -0.647 -1.128; H -4.511 -1.625 -0.695; H -2.951 -2.402 -0.993; C -0.633 1.133 3.565; C -0.350 2.280 2.603; C -1.625 3.062 2.327; N 0.223 1.791 1.365; C 1.501 1.962 1.048; N 2.275 2.974 1.589; C 3.611 2.739 2.058; C 1.788 4.318 1.712; N 1.978 1.086 0.171; C 3.133 1.359 -0.659; C 2.723 1.595 -2.107; C 4.130 0.213 -0.575; H -1.268 0.390 3.080; H 0.293 0.645 3.866; H -1.136 1.496 4.464; H 0.364 2.946 3.098; H -2.369 2.411 1.867; H -2.049 3.460 3.252; H -1.443 3.895 1.645; H 3.854 1.682 1.971; H 3.694 3.020 3.115; H 4.360 3.316 1.501; H 1.736 4.652 2.756; H 2.449 5.010 1.175; H 0.795 4.395 1.275; H 3.627 2.271 -0.311; H 2.141 0.747 -2.471; H 2.108 2.491 -2.191; H 3.602 1.722 -2.744; H 3.676 -0.705 -0.952; H 5.018 0.421 -1.176; H 4.446 0.031 0.454; C -3.069 2.441 -1.435; C -1.699 2.228 -2.061; C -0.748 3.340 -1.638; N -1.172 0.928 -1.699; C -0.686 0.075 -2.593; N -1.040 0.114 -3.930; C -0.066 -0.012 -4.977; C -2.402 0.284 -4.351; N 0.166 -0.818 -2.104; C 0.426 -2.089 -2.750; C -0.206 -3.236 -1.972; C 1.923 -2.314 -2.896; H -2.988 2.421 -0.347; H -3.487 3.407 -1.725; H -3.770 1.659 -1.732; H -1.803 2.290 -3.149; H -0.535 3.261 -0.570; H -1.183 4.321 -1.841; H 0.196 3.266 -2.178; H -0.235 -0.898 -5.604; H 0.932 -0.077 -4.550; H -0.099 0.868 -5.631; H -3.057 0.310 -3.483; H -2.710 -0.558 -4.983; H -2.552 1.205 -4.929; H -0.022 -2.090 -3.748; H 0.138 -3.218 -0.937; H -1.292 -3.147 -1.970; H 0.058 -4.199 -2.417; H 2.397 -1.507 -3.458; H 2.130 -3.257 -3.406; H 2.392 -2.354 -1.911"}}, {"species": "In(guan)2", "name": "bis(N,N'-diisopropyl-2-dimethylamidoguanidinato)indium", "formula": "C18H40InN6", "spin": "doublet", "⟨S²⟩_in_ωB97M-V": 0.753, "starts_relaxed": {"by the learned potential": 48, "by DFT, until clearly higher": 2}, "in_PBE0-D3(BJ)": {"bonds_to_the_centre": [{"ligand": "guan", "count": 2, "binds": "by 2 of its 2 possible donor atoms", "distances_Å": {"In–N": [2.239, 2.296]}, "sum_of_those_bonds'_orders": 0.93, "ligand's_intrinsic_charge_e": -0.3}], "angles_degrees": {"N–In–N": [59, 102, 113, 147]}, "centre's_charge_e": {"intrinsic": 0.61, "Bader": 1.16}, "centre's_intrinsic_spin_population": 0.76, "dipole_moment_D": 2.09, "highest_filled_level_eV": -4.29, "orbital_gap_eV": 2.63, "zero_point_energy_kJ_per_mol": 1520.6, "entropy_at_298_K_J_per_mol_K": 833, "strongest_harmonic_infrared_bands_[cm⁻¹,km/mol]": [[1490, 265], [1534, 569], [1575, 721], [3001, 355], [3038, 240]], "atoms_Å": "In 0.000 0.000 0.000; C -1.061 3.317 -1.422; C 0.325 2.870 -1.871; C 1.405 3.660 -1.149; N 0.499 1.454 -1.628; C 0.504 0.533 -2.581; N 0.852 0.817 -3.884; C 1.952 1.684 -4.208; C 0.213 0.172 -4.997; N 0.144 -0.690 -2.186; C 0.763 -1.879 -2.740; C 2.259 -1.924 -2.451; C 0.062 -3.098 -2.169; H -1.189 4.393 -1.566; H -1.833 2.800 -1.994; H -1.204 3.082 -0.365; H 0.401 3.073 -2.944; H 1.282 4.733 -1.308; H 2.402 3.372 -1.488; H 1.352 3.464 -0.076; H 2.685 1.144 -4.820; H 2.447 2.011 -3.297; H 1.635 2.569 -4.772; H -0.103 0.926 -5.726; H -0.671 -0.361 -4.653; H 0.875 -0.534 -5.514; H 0.635 -1.913 -3.829; H 2.766 -1.052 -2.871; H 2.432 -1.927 -1.371; H 2.717 -2.821 -2.876; H 0.147 -3.104 -1.078; H 0.504 -4.020 -2.550; H -0.998 -3.089 -2.426; C -3.495 -2.079 -0.388; C -3.376 -0.563 -0.369; C -3.312 -0.008 -1.786; N -2.201 -0.167 0.379; C -2.204 0.751 1.334; N -3.331 1.057 2.066; C -4.235 0.041 2.533; C -3.608 2.395 2.507; N -1.033 1.362 1.533; C -0.598 1.753 2.861; C 0.710 2.511 2.734; C -0.445 0.549 3.783; H -2.606 -2.514 -0.848; H -3.576 -2.484 0.622; H -4.369 -2.398 -0.960; H -4.272 -0.147 0.105; H -2.401 -0.353 -2.281; H -4.176 -0.333 -2.370; H -3.299 1.082 -1.770; H -3.861 -0.942 2.258; H -5.245 0.160 2.124; H -4.311 0.083 3.627; H -4.640 2.660 2.250; H -3.495 2.514 3.592; H -2.942 3.093 2.004; H -1.323 2.435 3.323; H 1.468 1.879 2.263; H 0.582 3.402 2.119; H 1.083 2.817 3.714; H 0.297 -0.142 3.376; H -0.120 0.855 4.781; H -1.389 0.010 3.883"}}, {"species": "guan", "name": "the neutral radical of the N,N'-diisopropyl-2-dimethylamidoguanidinato ligand", "formula": "C9H20N3", "smiles": "CC(C)[N]C(=NC(C)C)N(C)C", "spin": "doublet", "⟨S²⟩_in_ωB97M-V": 0.786}], "run_times": ["search over shapes, conformers and spins, with the learned potential OrbMol-v2, 3 runs (32 to 97 atoms): 256 to 5,103 s each on 4 vCPUs (AMD EPYC, Intel Xeon).", "PBE0-D3(BJ) relaxations and vibrations, in the DFT code (97 atoms): 133 s on one H200.", "single points in four functionals, with PBE0's charges and bond orders, in the DFT code (97 atoms): 87 s on one H200.", "PBE0-D3(BJ) relaxations and vibrations, in the DFT code (65 atoms): 2,508 s on 32 vCPUs (Intel Xeon).", "single points in four functionals, with PBE0's charges and bond orders, in the DFT code (65 atoms): 764 s on 32 vCPUs (Intel Xeon).", "PBE0-D3(BJ) relaxations and vibrations, in the DFT code (32 atoms): 231 s on 16 vCPUs (AMD EPYC).", "single points in four functionals, with PBE0's charges and bond orders, in the DFT code (32 atoms): 90 s on 16 vCPUs (AMD EPYC).", "PBE0 single points without and with spin–orbit coupling, in the DFT code, 2 runs (65 to 97 atoms): 104 to 1,003 s each on 32 vCPUs (AMD EPYC).", "PBE0 single points without and with spin–orbit coupling, in the DFT code (32 atoms): 229 s on 8 vCPUs (AMD EPYC).", "PBE0-D3(BJ) single points of the two unrelaxed fragments, in the DFT code (65 atoms): 33 s on 32 vCPUs (Intel Xeon)."]}